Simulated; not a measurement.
{"formula": "Pu2ONBr", "space_group": "C2/m", "property": "magnetic ground state among collinear orders", "method": {"name": "r²SCAN", "program": "dft", "known_error": "On compounds of Ce, Yb and the actinides in our tests, it told rightly whether a magnet has a net moment or is an antiferromagnet in 29 of 41, and gave moments to 30 of 43 that have no magnetic order."}, "notes": ["The moments are spins alone, and a site's is that within a sphere whose radius is about 0.4 of its atom's shortest bond.", "A label such as Pu1 counts that element's sites, in the structure's order.", "The values with spin–orbit coupling rest on a further run, with no atom moved and the spins started along c. All the others leave it out. A small change in an actinide's spin doesn't show that the coupling matters little.", "A partly filled 5f shell has several states in r²SCAN, and a calculation can end in one that is up to 0.1 eV per atom above the lowest, with another gap and another ranking of the magnetic orders. In our tests, r²SCAN's volumes for metals with moments on plutonium ran from 6% too small to 10% too large.", "The moments on plutonium are the spins alone, without the orbital moment, which opposes the spin and is usually as large or larger. The real moments on plutonium, and their order, may be quite different, and in many such metals they vanish. With five 5f electrons plutonium's real moment is about 1 μB at most, and with six it is zero, so a larger spin here doesn't mean a larger real moment.", "r²SCAN puts the filled 5f levels of plutonium too high and the empty ones too low, so the real gap may be much wider than r²SCAN's, as it was by 1.5 to 2 eV in our tests of three dioxides."], "caution": "Some of these results are doubtful; see the notes after them.", "values": {"magnetic_order": "antiferromagnetic", "kind_of_order_is_decided_in_this_method": false, "net_moment_μB_per_formula_unit": 0.0, "site_moments_μB": {"Pu1": [4.29, -4.29], "Pu2": [4.27, -4.27], "O": [0.06, -0.06], "N": [0.2, -0.2]}, "with_spin_orbit": {"sizes_of_spin_moments_μB": {"Pu": 4.1, "N": 0.19}}, "without_it_on_the_same_k_points": {"sizes_of_spin_moments_μB": {"Pu": 4.28, "N": 0.2}}, "list_of_orders": [{"order": "the ground state's order (spins opposed in none of the Pu1–Pu2 pairs at 3.56 Å, none of the Pu2–Pu2 pairs at 3.58 Å, none at 3.72 Å, none of the Pu1–Pu2 pairs at 4.34 Å, all of the Pu1–Pu1 pairs at 4.77 Å, none of the Pu1–Pu2 pairs at 6.51 Å and all at 6.54 Å)", "energy_meV_per_magnetic_atom": -0.5}, {"order": "parallel spins", "energy_meV_per_magnetic_atom": 0}, {"order": "spins opposed in none of the Pu1–Pu2 pairs at 3.56 Å, none of the Pu2–Pu2 pairs at 3.58 Å, all at 3.72 Å, all of the Pu1–Pu2 pairs at 4.34 Å, none of the Pu1–Pu1 pairs at 4.77 Å, none of the Pu1–Pu2 pairs at 6.51 Å and all at 6.54 Å", "energy_meV_per_magnetic_atom": 8.2}]}, "structure": {"cell": {"a": 13.087, "b": 3.852, "c": 9.807, "beta": 123.62}, "sites": [["Pu", "4i", 0.0508, 0, 0.3009], ["Pu", "4i", 0.3451, 0, 0.9469], ["O", "4i", 0.1468, 0, 0.9157], ["N", "4i", 0.4536, 0, 0.8222], ["Br", "4i", 0.3283, 0, 0.3812]], "relaxed_in": "r²SCAN", "starting_structure": "a calculated one from the Alexandria database"}, "ground_state": {"method": "r²SCAN", "program": "dft", "energy_above_hull_meV_per_atom": 44}, "notes_on_the_results": {"notes": ["By their coarse meshes of k-points, the list's energies can be several meV off.", "The magnetic order is undecided, since the lowest states are too close to rank with confidence. One of them has a net moment of 10.0 μB per formula unit, and the values are for another. Spins are parallel out to 4.34 Å, and opposed in all of the Pu1–Pu1 pairs at 4.77 Å and in all at 4.86 Å. The pairs that Br bridges at over 140° are Pu–Br–Pu at 6.54 Å (169°), all opposed.", "This is the lowest state found from 26 collinear starts. The list's distances and energies, per Pu, are from rougher runs with fewer k-points, on the structure relaxed from parallel spins. With the full k-points, and relaxed only where that promised a gain, this state lies 0.5 meV per Pu below parallel spins. Relaxing this order promised next to no gain, so its structure is the one to which the parallel start relaxed. The list leaves out further states, from +9.3 up."]}}